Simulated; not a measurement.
{"title": "HBr turning OH into H₂O, on hydroxylated bixbyite In₂O₃(111), with 3.4 bridging OH per nm²", "sort": "an anion's removal by an acid", "process": "chemical etching, by neutral molecules or atoms in a vacuum, with no ions, light or solvent", "equation": "*In + *OH + HBr(g) → *In–Br + H₂O(g)", "notation": "A star marks an atom that is bound to the rest of the solid, a dot a dangling bond, and (g) one molecule or atom in the gas.", "surface": "hydroxylated bixbyite In₂O₃(111), with 3.4 bridging OH per nm².", "molecules": ["HBr, hydrogen bromide"], "series": [{"series": "A molecule parts over two of the surface's atoms (the proton's relay: none; the surface: hydroxylated bixbyite In₂O₃(111), with 3.4 bridging OH per nm²; the atoms to which its halves are drawn: In and OH)", "what_changes": "the etchant", "here": "HBr"}, {"series": "A molecule parts over two of the surface's atoms (the etchant: HBr; the proton's relay: none; the atoms to which its halves are drawn: a cation and OH)", "what_changes": "the surface and its site", "here": "hydroxylated bixbyite In₂O₃(111), with 3.4 bridging OH per nm²; In and OH"}], "method": {"slab": "The slab was cut from the bulk crystal, with 3 trilayers, of which the lowest is held. Water was split on it, at places that were sought with the learned potential PET-MAD and ranked in r²SCAN+rVV10. Its back has the same ending, which is held too. For this record DFT relaxed all but the 49 held atoms of the slab's 138 (In₄₈H₁₂O₇₈), in a periodic cell of 14.32 by 14.32 Å at 120° (1.78 nm²) that is 25 Å high. The cell's sides and the held atoms' places were set beforehand, with our DFT code, another plane-wave PAW code.", "dft": "Plane-wave PAW DFT in VASP 6.6.1, with a cutoff of 500 eV, the Γ point alone, Gaussian smearing of 0.01 eV and a dipole correction. Each gas is one molecule in a box, at the same cutoff. The PAW datasets are VASP's Br_GW, H_GW, In_d and O_GW_new, whose projectors are applied in real space on slabs. Structures were converged on r²SCAN+rVV10's own forces, to 0.03 eV/Å unless a doubt says otherwise, by our optimiser, in which a learned potential only chooses the next point. Each energy is then a single point from a fresh start, with its total moment held at a whole number. Where a closed shell on a slab had orbitals that polarise easily, or a narrow gap, a start with opposed moments was tried too, and a triplet if that won, if the gap was narrow or, in r²SCAN+rVV10, if one atom had filled and empty levels close together. A molecule with a small gap was tried at other total moments. Other methods began from r²SCAN+rVV10's moments, and on a slab kept an open shell's total. The lowest state is given, and that search can miss a lower one. The values in HSE06-D3(BJ), rev-vdW-DF2 and RPBE are such single points on r²SCAN+rVV10's structures, and not those methods' own minima or saddles. RPBE has no dispersion term, so can put a state that dispersion binds, as it does a large adsorbed molecule, far too high. Short launches in RPBE start each run, seed its spins, and print the charges of r²SCAN+rVV10's orbitals, which they then hold still. Their energies and forces, of which VASP can warn, aren't used. HSE06's exact exchange is on VASP's coarser grid (PRECFOCK = Fast), which by an estimate puts about 1% of such cases off by 0.02 to 0.05 eV, or over 10% of a small value.", "search": "Paths were searched with the potential PET-MAD (PET-MAD-S 1.6, learned from r²SCAN without spin), with D3(BJ) added. From 10 choices of reacting atoms it relaxed 154 poses with the bonds half made, tried to climb from 11 of them to saddles, and drove the bonds from 16 other starts, and found 10 paths, repeats included. The choices were of these sorts: over two bonded atoms; over two atoms that aren't bonded. One of the lowest paths was then tried in DFT. A lower path, or another reaction altogether, may exist. Any barrier between the gas and the path's start wasn't searched for in DFT. Beside those counts, a second search from 29 new starts, with another learned potential, offered DFT two further paths. The lowest product was also sought by a second search, from new starts.", "zero_point_terms": "They are harmonic, from the vibrations of 20 atoms at and around the reacting bonds, with all the others held. DFT's are from central differences of 0.03 Å, which soften the turning of an X–H, so that a free H₂'s or HF's reads up to about 200i cm⁻¹. "}, "known_errors": ["This sort of step hasn't been checked against measurements. Where 17 saddles from the same search were set against experiments, mostly for small molecules on silicon and metals, r²SCAN+rVV10's energy from the gas was off by 0.38 eV on average (70% of their mean size), and too low in 16. These checks, and any counts of repeated searches, are from calculations in our DFT code, another code. The quickest 26 of 28 steps that were searched afresh in both codes had the same sort of outcome, though in one a search found only a part of the path. Their r²SCAN+rVV10 barriers and other energies differed by a mean 0.018 eV (under 2%), and by at most 0.05 eV but for two reaction energies (0.13 and 0.28 eV), whose searches probably found different products. The other 2 weren't compared.", "In a random 44 steps with a whole barrier, a harder search from another seed moved that by a mean 0.04 eV (3%), and lowered no highest saddle by over 0.05 eV, but in two it found only a barrier 0.3 or 0.5 eV (5 or 48%) higher. Of eight with a partial or stray path, it lowered one by 1.05 eV (75% of those barriers' mean). Of 11 with no barrier, it gave a saddle in one. ", "Energies are electronic ones, extrapolated to no smearing, with no zero-point, thermal or entropy terms and no spin–orbit coupling. They hold for this slab and coverage, and the slab's size wasn't varied for this case."], "reacting_bonds": {"mechanism_searched": "The molecule's Br goes to In. Its H goes to OH, which leaves as H₂O.", "site_and_mechanism": "over two atoms that aren't bonded", "bonds_to_form": ["In102–Br139", "O131–H140"], "bonds_to_break": ["Br139–H140"], "bonds_free_to_break_or_stay": ["O131–In111", "O131–In116"]}, "outcome": "No barrier was found along this path. DFT followed it downhill to the reacted state. It starts 0.12 eV below the reactants apart, with the gas's nearest atom 2.7 Å from one of the surface's. The step's largest rise is from the path's end to the products apart.", "values": [{"quantity": "barrier from the path's start to its end", "definition": "No saddle was found, in r²SCAN+rVV10. The other methods didn't test that.", "eV": {"r²SCAN+rVV10": 0.0}}, {"quantity": "largest rise", "definition": "Each method's own largest rise from one state to a later one, between the reactants and the products, among the states that it calculated. In r²SCAN+rVV10 it's from the path's end to the products apart. In r²SCAN+rVV10 its surface after the step lies 0.46 eV above the lowest product found, so a better way to the gas may need up to that much less.", "eV": {"r²SCAN+rVV10": 1.05, "HSE06-D3(BJ)": 0.97, "rev-vdW-DF2": 0.9, "RPBE": 0.55}, "agreement": "The slab's 3 methods with dispersion span 0.15 eV, or 14% of r²SCAN+rVV10's value.", "zero_point_term_to_add_eV": {"r²SCAN+rVV10": -0.1}}, {"quantity": "reaction energy", "definition": "The energy of the products apart less that of the reactants apart. It's negative where the step releases energy. The surface after was relaxed from this path's end, and may not be in its lowest form.", "eV": {"r²SCAN+rVV10": -0.81, "HSE06-D3(BJ)": -1.0, "rev-vdW-DF2": -0.74, "RPBE": -0.5}, "agreement": "The slab's 3 methods with dispersion agree on the sign, and span 0.26 eV, or 32% of r²SCAN+rVV10's value. RPBE, without dispersion, has the same sign as r²SCAN+rVV10.", "zero_point_term_to_add_eV": {"r²SCAN+rVV10": 0.09}}, {"quantity": "reaction energy to the lowest product found", "definition": "The same equation's energy, to the lowest product of a separate search over sites and conformers, which a learned potential proposed and DFT relaxed. No path to that product was calculated. This case's series take this value. Its route or site: over two bonded atoms. In it In109 is bonded to O118, O95, O122, O84, O99 and Br139; In115 is bonded to O95, O96, O124, O92, O128 and Br139; Br139 is bonded to In115 and In109.", "eV": {"r²SCAN+rVV10": -1.27, "HSE06-D3(BJ)": -1.47, "rev-vdW-DF2": -1.19, "RPBE": -1.04}, "agreement": "The slab's 3 methods with dispersion agree on the sign, and span 0.28 eV, or 22% of r²SCAN+rVV10's value. RPBE, without dispersion, has the same sign as r²SCAN+rVV10."}, {"quantity": "reaction energy before anything leaves", "definition": "The energy of the path's end less that of the reactants apart.", "eV": {"r²SCAN+rVV10": -1.86, "HSE06-D3(BJ)": -1.97, "rev-vdW-DF2": -1.65, "RPBE": -1.05}, "agreement": "The slab's 3 methods with dispersion agree on the sign, and span 0.32 eV, or 17% of r²SCAN+rVV10's value. RPBE, without dispersion, has the same sign as r²SCAN+rVV10.", "zero_point_term_to_add_eV": {"r²SCAN+rVV10": 0.18}}, {"quantity": "desorption energy of what leaves", "definition": "The energy of the products apart less that of the path's end. It includes the surface's relaxation afterwards, and no barrier to it was searched for. In r²SCAN+rVV10 its surface after the step lies 0.46 eV above the lowest product found, so a better way to the gas may need up to that much less.", "eV": {"r²SCAN+rVV10": 1.05, "HSE06-D3(BJ)": 0.97, "rev-vdW-DF2": 0.9, "RPBE": 0.55}, "agreement": "The slab's 3 methods with dispersion agree on the sign, and span 0.15 eV, or 14% of r²SCAN+rVV10's value. RPBE, without dispersion, has the same sign as r²SCAN+rVV10.", "zero_point_term_to_add_eV": {"r²SCAN+rVV10": -0.1}}], "notes": ["DFT's first path had no barrier, and ended on the surface, before anything left, at -1.86 eV from the reactants apart in r²SCAN+rVV10. It then tried the proposed paths whose products the potential put lower. That gave a path whose saddles and end reach -1.68 eV, and whose reaction energy, with any further reactions, is -1.27 eV. It was less sound or not clearly better, so this record gives the first. The first's reaction energy, with any further reactions, is -0.81 eV."], "states": {"about": "All of these are r²SCAN+rVV10's, unless a key names another method. An atom's number is its place in the cell, and a bonded neighbour is any atom within about 1.3 times the sum of the covalent radii, which at a saddle can be a mere contact. Energies count from the surface before the step, with any arriving gas far away. Stiff vibrations are the harmonic ones above 1300 cm⁻¹, of the atoms around the reacting bonds alone. A slab's gap and edges are those of the whole thin slab at its k-points, surface states and underside included, so they aren't the material's own. Where a molecule has no bound empty level, its LUMO is a state of its box. The dipole is the whole cell's, and is positive where its positive end is on top. Bader's charges are from VASP's smooth valence density, in basins that critic2 found, and in tests lay up to 0.23 e from those of our DFT code (about 6% of Si's, and 10% of H's). ", "in_order": [{"state": "the surface before the step", "is": "a minimum", "lengths_Å": {"O131–In111": 2.3, "O131–In116": 2.25}, "stiff_vibrations_per_cm": [3790, 3809], "bonded_neighbours_Å": {"In102": "O100 2.07, O118 2.10, O78 2.20, O99 2.21, O98 2.23", "In111": "O120 2.16, O93 2.17, O123 2.21, O86 2.25, O100 2.27, O131 2.30", "In116": "O93 2.09, O98 2.15, O125 2.17, O131 2.25, O90 2.28, O129 2.31", "O131": "H136 0.96, In116 2.25, In111 2.30"}, "bader_charges_e": {"In102": 1.87, "In111": 1.94, "In116": 1.95, "O131": -1.32}, "gap_eV": {"r²SCAN+rVV10": 1.73, "HSE06-D3(BJ)": 2.7}, "band_edges_from_the_vacuum_eV": {"r²SCAN+rVV10": {"highest_filled": -5.78, "lowest_empty": -4.04}, "HSE06-D3(BJ)": {"highest_filled": -6.47, "lowest_empty": -3.77}}, "dipole_e_Å": -0.02}, {"state": "the arriving gas", "is": "a molecule of HBr", "lengths_Å": {"Br139–H140": 1.42}, "stiff_vibrations_per_cm": [2650], "bonded_neighbours_Å": {"Br139": "H140 1.42", "H140": "Br139 1.42"}, "bader_charges_e": {"Br139": -0.13, "H140": 0.13}, "homo_lumo_gap_eV": {"r²SCAN+rVV10": 6.77, "HSE06-D3(BJ)": 7.31}}, {"state": "the path's start", "is": "no minimum, but the point from which DFT's free relaxation began, as the potential's search placed it", "energy_eV": -0.12, "lengths_Å": {"In102–Br139": 5.57, "O131–H140": 2.92, "Br139–H140": 1.43, "O131–In111": 2.33, "O131–In116": 2.27}}, {"state": "the path's end", "is": "a minimum", "energy_eV": -1.86, "lengths_Å": {"In102–Br139": 2.89, "O131–H140": 0.99, "Br139–H140": 2.3, "O131–In111": 2.33, "O131–In116": 3.64}, "stiff_vibrations_per_cm": [1611, 3318, 3771, 3794], "bonded_neighbours_Å": {"In102": "O100 2.11, O118 2.11, O99 2.19, O78 2.25, O98 2.33, Br139 2.89", "In111": "O120 2.11, O93 2.15, O86 2.17, O123 2.19, O100 2.24, O131 2.33", "In116": "O93 2.08, O98 2.11, O90 2.14, O125 2.15, O129 2.27", "O131": "H136 0.97, H140 0.99, In111 2.33", "Br139": "In102 2.89, In103 3.17", "H140": "O131 0.99"}, "bader_charges_e": {"In102": 1.86, "In111": 1.94, "In116": 1.88, "O131": -1.32, "Br139": -0.67, "H140": 0.66}, "gap_eV": {"r²SCAN+rVV10": 1.75, "HSE06-D3(BJ)": 2.71}, "dipole_e_Å": -0.12, "other_bonds_since_the_reactants": "In103–Br139 formed"}, {"state": "the surface after the step", "is": "a minimum", "lengths_Å": {"In102–Br139": 2.97}, "stiff_vibrations_per_cm": [3793], "bonded_neighbours_Å": {"In102": "O100 2.10, O118 2.11, O99 2.19, O78 2.24, O98 2.35, Br139 2.97", "In111": "O120 2.09, O86 2.13, O93 2.14, O123 2.16, O100 2.23", "In116": "O93 2.09, O98 2.11, O90 2.13, O125 2.14, O129 2.27", "Br139": "In102 2.97, In103 3.00, In104 3.08"}, "bader_charges_e": {"In102": 1.86, "In111": 1.88, "In116": 1.87, "Br139": -0.64}, "gap_eV": {"r²SCAN+rVV10": 1.72, "HSE06-D3(BJ)": 2.67}, "band_edges_from_the_vacuum_eV": {"r²SCAN+rVV10": {"highest_filled": -6.04, "lowest_empty": -4.32}, "HSE06-D3(BJ)": {"highest_filled": -6.72, "lowest_empty": -4.05}}, "dipole_e_Å": -0.3, "other_bonds_since_the_reactants": "In103–Br139 and In104–Br139 formed"}, {"state": "the leaving gas", "is": "a molecule of H₂O", "lengths_Å": {"O131–H140": 0.96}, "stiff_vibrations_per_cm": [1637, 3784, 3887], "bonded_neighbours_Å": {"O131": "H140 0.96, H136 0.96", "H140": "O131 0.96"}, "bader_charges_e": {"O131": -1.25, "H140": 0.63}, "homo_lumo_gap_eV": {"r²SCAN+rVV10": 7.2, "HSE06-D3(BJ)": 7.96}}]}, "structures": {"about": "Positions in Å of the reacting groups and the atoms that hold them, with the vacuum along +z. The minima and saddles are r²SCAN+rVV10's. The slab is periodic in its plane, so two bonded atoms may be printed a cell apart.", "the path's start": "O78 -1.60 9.53 11.79; O86 -3.48 5.93 12.16; O90 -7.14 10.48 13.34; O93 -5.30 7.49 13.50; O98 -3.88 10.20 13.53; O99 0.37 10.21 13.83; O100 -1.87 7.63 13.85; In102 -1.75 9.69 13.98; In103 -0.35 6.03 13.99; In111 -3.67 6.35 14.36; In116 -5.57 9.30 14.51; O118 -1.78 11.61 14.82; O120 -2.01 5.06 14.81; O123 -5.37 5.05 14.94; O125 -7.41 8.30 15.09; O129 -5.50 11.41 15.44; O131 -4.14 8.12 15.81; H136 -4.52 7.82 16.64; Br139 -2.45 9.46 19.50; H140 -2.77 9.26 18.13", "the path's end": "O78 -1.60 9.54 11.82; O86 -3.53 5.89 12.10; O90 -7.21 10.55 13.27; O93 -5.21 7.49 13.64; O98 -3.88 10.18 13.57; O99 0.39 10.26 13.73; O100 -1.99 7.56 13.70; In102 -1.67 9.61 14.07; In103 -0.33 6.09 14.05; In111 -3.64 6.15 14.25; In116 -5.70 9.41 14.28; O118 -1.78 11.59 14.80; O120 -1.96 5.00 14.82; O123 -5.38 5.01 14.95; O125 -7.42 8.34 15.01; O129 -5.57 11.36 15.43; O131 -3.58 7.25 16.30; H136 -3.79 6.60 16.97; Br139 -0.47 8.28 16.33; H140 -2.63 7.50 16.44"}, "run_times": ["search for the step's paths with the learned potential PET-MAD and D3(BJ) (140 atoms): 7,493 s on 16 vCPUs (AMD EPYC).", "starts for a second search with the learned potential PET-MAD and D3(BJ) (140 atoms): 409 s on 8 vCPUs (AMD EPYC).", "searches for saddles and their ends with a learned potential, and not DFT (140 atoms): 99 s on one shared H100.", "single points on a second search's paths with the learned potential PET-MAD and D3(BJ) (140 atoms): 161 s on 4 vCPUs (AMD EPYC).", "r²SCAN+rVV10 relaxation in VASP, with the learned potential PET-MAD choosing the steps, 6 runs (137 to 138 atoms): 977 to 1,800 s each on 32 vCPUs (AMD EPYC, Intel Xeon).", "r²SCAN+rVV10 single point in VASP, after a rough start in RPBE, 11 runs (137 to 140 atoms): 495 to 2,076 s each on 32 vCPUs (AMD EPYC, Intel Xeon).", "r²SCAN+rVV10 relaxation of a molecule in VASP, with the learned potential PET-MAD choosing the steps, 3 runs (2 to 3 atoms): 61 to 121 s each on 8 vCPUs (AMD EPYC, Intel Xeon).", "r²SCAN+rVV10 single point of a molecule in VASP, after a rough start in RPBE, 3 runs (2 to 3 atoms): 92 to 95 s each on 8 vCPUs (AMD EPYC, Intel Xeon).", "r²SCAN+rVV10 search for saddles and their ends in VASP, with the learned potential PET-MAD choosing the steps, 4 runs (140 atoms): 3,489 to 20,830 s each on 32 vCPUs (AMD EPYC, Intel Xeon).", "search for the lowest product with the learned potential PET-MAD and D3(BJ) (140 atoms): 306 s on 16 vCPUs (AMD EPYC).", "first guesses at the step's saddles with the learned potential PET-MAD and D3(BJ) (140 atoms): 278 s on 16 vCPUs (Intel Xeon).", "relaxations with a learned potential, and not DFT (137 atoms): 26 s on one shared H100.", "checks of the proposed structures with the learned potential PET-MAD and D3(BJ) (140 atoms): 34 s on 8 vCPUs (AMD EPYC).", "relaxations with the learned potential PET-MAD and D3(BJ) (137 atoms): 42 s on 8 vCPUs (AMD EPYC).", "rev-vdW-DF2 single point in VASP, after a rough start in RPBE, 8 runs (137 to 140 atoms): 428 to 1,564 s each on 16 vCPUs (AMD EPYC, Intel Xeon).", "RPBE single point in VASP, after a rough start in RPBE, 8 runs (137 to 140 atoms): 385 to 969 s each on 16 vCPUs (AMD EPYC).", "HSE06-D3(BJ) single point in VASP, after a rough start in RPBE, 8 runs (137 to 140 atoms): 1,339 to 2,141 s each on 32 vCPUs (AMD EPYC, Intel Xeon).", "rev-vdW-DF2 single point of a molecule in VASP, after a rough start in RPBE, 3 runs (2 to 3 atoms): 32 to 41 s each on 8 vCPUs (AMD EPYC, Intel Xeon).", "RPBE single point of a molecule in VASP, after a rough start in RPBE, 3 runs (2 to 3 atoms): 15 to 21 s each on 8 vCPUs (AMD EPYC, Intel Xeon).", "HSE06-D3(BJ) single point of a molecule in VASP, after a rough start in RPBE, 3 runs (2 to 3 atoms): 23 to 29 s each on 8 vCPUs (AMD EPYC, Intel Xeon).", "r²SCAN+rVV10 force constants by finite differences in VASP, 8 runs (137 to 140 atoms): 13,898 to 26,777 s each on 32 vCPUs (AMD EPYC, Intel Xeon).", "r²SCAN+rVV10 force constants by finite differences in VASP, 3 runs (2 to 3 atoms): 238 to 445 s each on 8 vCPUs (AMD EPYC)."]}